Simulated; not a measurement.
{"formula": "Sr2Ir2Ga", "space_group": "C2/c", "property": "Mössbauer parameters", "of": {"nucleus": "193Ir"}, "method": {"name": "r²SCAN", "program": "dft", "known_error": "These runs use's own PAW data, which differ from the ground state's."}, "notes": ["Spin–orbit coupling is left out, which can move the gradients at and beside Ir. In our tests it moved some heavy elements' by next to nothing, and Bi's in Bi₂Se₃ by over half."], "values": {"sites": {"Ir": {"isomer_shift_mm_per_s": 1.39, "quadrupole_splitting_mm_per_s": -3.95, "Vzz_1e21_V_per_m2": -25.0, "asymmetry": 0.39, "Vzz_axis": "towards a neighbouring Ir"}}}, "structure": {"cell": {"a": 10.042, "b": 6.056, "c": 7.723, "beta": 101.36}, "sites": [["Sr", "8f", 0.1466, 0.1382, 0.1402], ["Ir", "8f", 0.1391, 0.3521, 0.5098], ["Ga", "4e", 0, 0.5756, 0.25]], "relaxed_in": "r²SCAN", "starting_structure": "a calculated one from the Open Quantum Materials Database"}, "ground_state": {"method": "r²SCAN", "program": "dft", "energy_above_hull_meV_per_atom": 7, "magnetic_order": "none"}, "notes_on_the_results": {"notes": ["The parameters are for atoms at rest. Velocities are for the γ ray of 73 keV. The splitting has the sign of eQVzz, for the ground level's tabulated quadrupole moment Q of +751 mb (Stone, IAEA, INDC(NDS)-0833, 2021).", "By Löwdin's projections in the DFT code, Ir's d orbitals hold 8.17 electrons, and dxy + dx²−y² − (dxz + dyz)/2 − dz² is +0.28, with z along the axis of Vzz. These counts move charge from anions to cations, so they compare only between sites with like neighbours, and to about 0.03 electron. A positive imbalance makes Vzz more positive, but uneven p orbitals, which aren't counted, often outweigh it.", "The isomer shift is against Ir metal, from the density at the nucleus by a straight line that is fitted to the measured shifts of 7 sites. So few sites make the known error itself unsure, and five of them are complex ions, which we calculated in salts of our own choice."]}, "run_times": {"this_property": ["r²SCAN single point with electric field gradients (10 atoms, 1,764 k-points): 41 s on 16 vCPUs (Intel Xeon).", "r²SCAN single point with electric field gradients on a coarser k-mesh as a check (10 atoms, 847 k-points): 2.3 min on 4 vCPUs (Intel Xeon).", "r²SCAN single point (10 atoms, 405 k-points): 17 s on 16 vCPUs (AMD EPYC).", "Together these used 25 vCPU-minutes."]}}